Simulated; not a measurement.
{"formula": "Th7Rh3", "space_group": "P6_3mc", "property": "relaxed structure and ground state", "method": {"name": "r²SCAN+rVV10", "program": "dft", "spin_orbit_shift_from": {"band gap": "r²SCAN+rVV10+SOC", "formation energy": "r²SCAN+rVV10+SOC"}, "in_general": "The crystal is relaxed with density functional theory in a plane-wave PAW code, using r²SCAN+rVV10, with spin. That is r²SCAN, a meta-GGA functional, with the nonlocal rVV10 term for dispersion forces. DFT starts from a learned potential's guess (PET-MAD or PET-OMat) where that lies near the starting structure, and from the starting structure too where the guess goes far. A few collinear magnetic orders are tried wherever a moment survives, and the relaxation keeps the starting symmetry unless such an order lowers it. All this is at 0 K, for perfectly ordered crystals, without zero-point energy, spin–orbit coupling or a Hubbard U."}, "notes": ["Thorium has no stable isotope, so this crystal is radioactive."], "values": {"volume_Å3_per_atom": 26.83, "density_g_per_cm3": 11.96, "formation_energy_eV_per_atom": -0.588, "cohesive_energy_eV_per_atom": 6.78, "band_gap_eV": 0.0, "formation_energy_with_spin_orbit_eV_per_atom": -0.602, "band_gap_with_spin_orbit_eV": 0.0, "magnetic_order": "none"}, "structure": {"cell": {"a": 9.945, "c": 6.266}, "sites": [["Th", "2b", "1/3", "2/3", 0], ["Th", "6c", 0.1275, 0.8725, 0.1743], ["Th", "6c", 0.4576, 0.5424, 0.4664], ["Rh", "6c", 0.1856, 0.8144, 0.7244]], "relaxed_in": "r²SCAN+rVV10", "starting_structure": "a measured one from the Crystallography Open Database", "before_relaxation": {"space_group": "P6_3mc", "cell": {"a": 10.028, "c": 6.293}, "sites": [["Th", "2b", "1/3", "2/3", 0], ["Th", "6c", 0.126, 0.874, 0.19], ["Th", "6c", 0.456, 0.544, 0.47], ["Rh", "6c", 0.185, 0.815, 0.75]]}}, "measured": ["Measured at an unlisted temperature: a = 10.028 Å and c = 6.293 Å (Ferro and Rambaldi, Acta Crystallographica 14, 1094, 1961; COD 2310902). The relaxed volume is 2.1% smaller. In the measured cell, the relaxed fractional coordinates put every atom within 0.09 Å of its measured place."], "notes_on_the_results": {"notes": ["Relaxed Th₇Rh₃: space group P6_3mc, 20 atoms in the primitive cell, 26.83 Å³ per atom, 11.96 g/cm³", "Neighbours: Th1 has 3 Rh at 3.08 Å and 12 Th at 3.61 to 3.97 Å. Th2 has 4 Rh (2 at 2.85, 1 at 2.99 and 1 at 3.59 Å) and 11 Th at 3.59 to 3.83 Å. Th3 has 4 Rh (2 at 2.87 and 2 at 3.55 Å, the nearest two 100° apart) and 11 Th at 3.46 to 3.97 Å. Rh has 9 Th (6 at 2.85 to 3.08 and 3 at 3.55 to 3.59 Å).", "Formation energy: −0.588 eV per atom, from fcc Th (space group Fm-3m) and fcc Rh (space group Fm-3m).", "Cohesive energy: 6.78 eV per atom, from free atoms. The elements' own are Th 6.35, Rh 5.82. Th's measured enthalpy of sublimation is 6.2 eV (the OECD NEA's Chemical Thermodynamics). The method's error in an element's own can carry over to a compound's. The calculated values leave out spin–orbit coupling, which lowers the cohesive energy of this crystal by 0.04 eV per atom, to 6.74. That estimate combines the change in its formation energy with those in the elements' own cohesive energies.", "Magnetism: no moments. No lower state came from starting with parallel or opposed spins.", "Band gap (r²SCAN+rVV10): none, so it is a metal. The density of states at the Fermi level, averaged over about 0.1 eV, is 1.03 per eV per atom.", "In r²SCAN+rVV10 it is a metal with spin–orbit coupling and without it. The coupling hardly changes the density of states at the Fermi level, though the value then rounds to 1.04.", "In r²SCAN+rVV10 the coupling lowers the formation energy by 0.014 eV per atom, to −0.602."]}, "run_times": {"this_calculation": ["r²SCAN+rVV10 single point, 2 runs (20 atoms): 36 s (96 k-points, light settings) and 2.5 min (36 k-points, spin-polarised) on 4 vCPUs (AMD EPYC).", "r²SCAN+rVV10 single point, 10 runs (20 atoms): from 35 s (200 k-points) to 90 s (96 k-points, spin-polarised, light settings) on 16 vCPUs, summing to 8.7 min.", "r²SCAN+rVV10 relaxation (20 atoms, 96 k-points, 6 steps): 48 s on 16 vCPUs (AMD EPYC).", "r²SCAN+rVV10 single point with band energies (20 atoms, 112 k-points, bands at 72 k-points): 97 s on 16 vCPUs (AMD EPYC).", "r²SCAN+rVV10 single point with density of states (20 atoms, 45 k-points, 360-point k-mesh for the density of states): 26 s on 16 vCPUs (AMD EPYC).", "r²SCAN+rVV10+SOC single point with density of states (20 atoms, 45 k-points, 360-point k-mesh for the density of states): 3.5 min on 16 vCPUs (AMD EPYC).", "Together these used 4.2 vCPU-hours."]}}